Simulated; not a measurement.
{"formula": "BaSnSiSe4", "space_group": "P2_1/m", "property": "Mössbauer parameters", "of": {"nucleus": "119Sn"}, "method": {"name": "r²SCAN+rVV10", "program": "dft", "known_error": "In our tests its isomer shifts missed 27 measured ones by 0.12 mm/s on average, and its splittings were typically a quarter off, and too large for tin(II)."}, "notes": ["The parameters are for atoms at rest. Velocities are for the γ ray of 23.87 keV. The splitting has the sign of eQVzz, for the excited level's tabulated quadrupole moment Q of −132 mb (Stone, IAEA, INDC(NDS)-0833, 2021).", "The isomer shift is against CaSnO₃ or SnO₂, from the density at the nucleus by a straight line that is fitted to the measured shifts of 27 sites. How well it ranks similar crystals hasn't been tested.", "Spin–orbit coupling is left out, which can move the gradients at and beside Sn. In our tests it moved some heavy elements' by next to nothing, and Bi's in Bi₂Se₃ by over half.", "The remaining notes are on the crystal's structure and ground state.", "The gap in r²SCAN+rVV10 is typically 20 to 30% too narrow, by our tests."], "structure": {"cell": {"a": 6.923, "b": 6.949, "c": 8.796, "beta": 108.84}, "sites": [["Ba", "2e", 0.2273, 0.25, 0.4376], ["Sn", "2e", 0.261, 0.25, 0.9738], ["Si", "2e", 0.7166, 0.25, 0.8062], ["Se", "2e", 0.9061, 0.25, 0.639], ["Se", "2e", 0.9095, 0.25, 0.0704], ["Se", "4f", 0.4918, 0.0087, 0.2456]], "relaxed_in": "r²SCAN+rVV10", "starting_structure": "a calculated one from the Alexandria database"}, "values": {"sites": {"Sn": {"isomer_shift_mm_per_s": 3.85, "quadrupole_splitting_mm_per_s": -0.89, "Vzz_1e21_V_per_m2": 9.97, "asymmetry": 0.7, "Vzz_axis": "along b"}}}, "ground_state": {"method": "r²SCAN+rVV10", "program": "dft", "energy_above_hull_meV_per_atom": 28, "magnetic_order": "none"}, "notes_on_the_results": {"notes": ["By Löwdin's projections, Sn's valence shell holds 1.92 s and 1.59 p electrons, of which the p orbital along the axis of Vzz holds 0.47 electrons, and the two across it 0.56 each on average. These counts move charge from anions to cations, so they compare only between sites with like neighbours, and to about 0.03 electron. In our tests an imbalance of under 0.2 electron followed the gradient poorly. In a few test crystals an s electron was worth about +3.6 mm/s of shift, and a p electron −0.4."]}, "run_times": {"this_property": ["r²SCAN+rVV10 single point with electric field gradients (14 atoms, 96 k-points): 15 s on 16 vCPUs (AMD EPYC).", "r²SCAN+rVV10 single point (14 atoms, 96 k-points): 25 s on 16 vCPUs (AMD EPYC).", "Together these used 11 vCPU-minutes."]}}